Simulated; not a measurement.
{"series": "Core levels after a step on bare Ru(0001): W(CO)₆ loses one CO after another, the first as it arrives from the gas", "what_changes": "the number of ligands already lost", "about": "These values are gathered from the members' own records, and the series may have further members that aren't given here. A pair of members is compared in the methods that have both. The methods disagree on it if two put it in opposite orders, each by more than any stated margin, and it's otherwise too close to tell if one is within that margin. Signs are counted likewise. A percentage is null where the mean size is within the margin. Agreement between methods doesn't show that they're right.", "quantities": [{"quantity": "W 4f7/2 binding energy from the Fermi level, in eV", "methods_and_checks": ["Plane-wave PAW DFT in VASP 6.6.1, as the difference of total energies with and without a core hole, corrected on a surface for the hole's periodic images. Each functional takes the same structure, which r²SCAN+rVV10 in our DFT code relaxed, mostly from a learned potential's proposal. Each element's binding energies are tied to one measured line, so the functionals' agreement on their size shows little, and it's their changes between members that test them. The runs have a frozen core, and on our test molecules r²SCAN's 2p shifts of Al, Si, P and S were on average 6 to 7% larger than all-electron PySCF's, by up to 0.6 eV, and some metals' were off by as large a share or more. A small shift whose initial- and final-state parts nearly cancel can be off by a larger one. A member with unlike atoms of an element gives the sort that its note names. Unless the quantity names an element, that atom can be of another element from one member to the next, as the one that binds comes first. Outside metals each face has its own zero, its vacuum level, so a change of binding energy between faces includes that of their potentials, and spectra wouldn't show it as it stands. Members can differ in their site and coverage, and their own records have the known errors."], "members": [{"member": "0", "note": "4f7/2 of W in C5O5W, bonded to 5 C, and to 3 Ru of the surface; its sort is unchecked against measurements", "r²SCAN": 31.14, "RPBE": 31.15, "PBEsol": 31.12}, {"member": "1", "note": "4f7/2 of W in C4O4W, bonded to 4 C, and to 4 Ru of the surface; its sort is unchecked against measurements", "r²SCAN": 30.93, "RPBE": 30.95, "PBEsol": 30.92}], "agreement": {"margin": 0.1, "all methods": {"on_each_member's_sign": {"agree": 2, "disagree": 0}, "on_each_pair's_order": {"agree": 1, "disagree": 0}}, "RPBE against r²SCAN": {"on_each_member's_sign": {"agree": 2, "disagree": 0}, "on_each_pair's_order": {"agree": 1, "disagree": 0}, "mean_difference": 0.015, "mean_absolute_difference_as_percent_of_the_mean_size": 0.0, "mean_absolute_difference_in_changes_between_members_as_percent_of_their_mean_size": 4.8}, "PBEsol against r²SCAN": {"on_each_member's_sign": {"agree": 2, "disagree": 0}, "on_each_pair's_order": {"agree": 1, "disagree": 0}, "mean_difference": -0.015, "mean_absolute_difference_as_percent_of_the_mean_size": 0.0, "mean_absolute_difference_in_changes_between_members_as_percent_of_their_mean_size": 4.8}}}, {"quantity": "O 1s binding energy from the Fermi level, in eV", "methods_and_checks": ["Plane-wave PAW DFT in VASP 6.6.1, as the difference of total energies with and without a core hole, corrected on a surface for the hole's periodic images. Each functional takes the same structure, which r²SCAN+rVV10 in our DFT code relaxed, mostly from a learned potential's proposal. Each element's binding energies are tied to one measured line, so the functionals' agreement on their size shows little, and it's their changes between members that test them. The runs have a frozen core, and on our test molecules r²SCAN's 2p shifts of Al, Si, P and S were on average 6 to 7% larger than all-electron PySCF's, by up to 0.6 eV, and some metals' were off by as large a share or more. A small shift whose initial- and final-state parts nearly cancel can be off by a larger one. A member with unlike atoms of an element gives the sort that its note names. Unless the quantity names an element, that atom can be of another element from one member to the next, as the one that binds comes first. Outside metals each face has its own zero, its vacuum level, so a change of binding energy between faces includes that of their potentials, and spectra wouldn't show it as it stands. Members can differ in their site and coverage, and their own records have the known errors."], "members": [{"member": "0", "note": "1s of O in C5O5W, bonded to C, and to Ru of the surface; its sort is unchecked against measurements", "r²SCAN": 531.09, "RPBE": 531.1, "PBEsol": 531.23}, {"member": "1", "note": "1s of O in C4O4W, bonded to C, and to Ru of the surface; its sort is unchecked against measurements", "r²SCAN": 530.98, "RPBE": 531.0, "PBEsol": 531.13}], "agreement": {"margin": 0.1, "all methods": {"on_each_member's_sign": {"agree": 2, "disagree": 0}, "on_each_pair's_order": {"agree": 0, "disagree": 0, "too_close_to_tell": 1}}, "RPBE against r²SCAN": {"on_each_member's_sign": {"agree": 2, "disagree": 0}, "on_each_pair's_order": {"agree": 0, "disagree": 0, "too_close_to_tell": 1}, "mean_difference": 0.015, "mean_absolute_difference_as_percent_of_the_mean_size": 0.0, "mean_absolute_difference_in_changes_between_members_as_percent_of_their_mean_size": 9.1}, "PBEsol against r²SCAN": {"on_each_member's_sign": {"agree": 2, "disagree": 0}, "on_each_pair's_order": {"agree": 0, "disagree": 0, "too_close_to_tell": 1}, "mean_difference": 0.145, "mean_absolute_difference_as_percent_of_the_mean_size": 0.0, "mean_absolute_difference_in_changes_between_members_as_percent_of_their_mean_size": 9.1}}}, {"quantity": "C 1s binding energy from the Fermi level, in eV", "methods_and_checks": ["Plane-wave PAW DFT in VASP 6.6.1, as the difference of total energies with and without a core hole, corrected on a surface for the hole's periodic images. Each functional takes the same structure, which r²SCAN+rVV10 in our DFT code relaxed, mostly from a learned potential's proposal. Each element's binding energies are tied to one measured line, so the functionals' agreement on their size shows little, and it's their changes between members that test them. The runs have a frozen core, and on our test molecules r²SCAN's 2p shifts of Al, Si, P and S were on average 6 to 7% larger than all-electron PySCF's, by up to 0.6 eV, and some metals' were off by as large a share or more. A small shift whose initial- and final-state parts nearly cancel can be off by a larger one. A member with unlike atoms of an element gives the sort that its note names. Unless the quantity names an element, that atom can be of another element from one member to the next, as the one that binds comes first. Outside metals each face has its own zero, its vacuum level, so a change of binding energy between faces includes that of their potentials, and spectra wouldn't show it as it stands. Members can differ in their site and coverage, and their own records have the known errors."], "members": [{"member": "0", "note": "1s of C in C5O5W, bonded to O and W, and to 3 Ru of the surface; its sort is unchecked against measurements", "r²SCAN": 285.33, "RPBE": 285.3, "PBEsol": 285.51}, {"member": "1", "note": "1s of C in C4O4W, bonded to O and W, and to 2 Ru of the surface; its sort is unchecked against measurements", "r²SCAN": 285.0, "RPBE": 284.97, "PBEsol": 285.18}], "agreement": {"margin": 0.1, "all methods": {"on_each_member's_sign": {"agree": 2, "disagree": 0}, "on_each_pair's_order": {"agree": 1, "disagree": 0}}, "RPBE against r²SCAN": {"on_each_member's_sign": {"agree": 2, "disagree": 0}, "on_each_pair's_order": {"agree": 1, "disagree": 0}, "mean_difference": -0.03, "mean_absolute_difference_as_percent_of_the_mean_size": 0.0, "mean_absolute_difference_in_changes_between_members_as_percent_of_their_mean_size": 0.0}, "PBEsol against r²SCAN": {"on_each_member's_sign": {"agree": 2, "disagree": 0}, "on_each_pair's_order": {"agree": 1, "disagree": 0}, "mean_difference": 0.18, "mean_absolute_difference_as_percent_of_the_mean_size": 0.1, "mean_absolute_difference_in_changes_between_members_as_percent_of_their_mean_size": 0.0}}}, {"quantity": "shift from the substrate's own line, of a surface atom that the species has changed, in eV", "methods_and_checks": ["Plane-wave PAW DFT in VASP 6.6.1, as the difference of total energies with and without a core hole, corrected on a surface for the hole's periodic images. Each functional takes the same structure, which r²SCAN+rVV10 in our DFT code relaxed, mostly from a learned potential's proposal. Each element's binding energies are tied to one measured line, so the functionals' agreement on their size shows little, and it's their changes between members that test them. The runs have a frozen core, and on our test molecules r²SCAN's 2p shifts of Al, Si, P and S were on average 6 to 7% larger than all-electron PySCF's, by up to 0.6 eV, and some metals' were off by as large a share or more. A small shift whose initial- and final-state parts nearly cancel can be off by a larger one. A member with unlike atoms of an element gives the sort that its note names. Unless the quantity names an element, that atom can be of another element from one member to the next, as the one that binds comes first. Outside metals each face has its own zero, its vacuum level, so a change of binding energy between faces includes that of their potentials, and spectra wouldn't show it as it stands. Members can differ in their site and coverage, and their own records have the known errors."], "members": [{"member": "0", "note": "3d5/2 of surface Ru bonded to 9 Ru, and to C of the species; its sort is unchecked against measurements", "r²SCAN": -0.33, "RPBE": -0.31, "PBEsol": -0.29}, {"member": "1", "note": "3d5/2 of surface Ru bonded to 9 Ru, and to C of the species; its sort is unchecked against measurements", "r²SCAN": -0.12, "RPBE": -0.13, "PBEsol": -0.14}], "agreement": {"margin": 0.1, "all methods": {"on_each_member's_sign": {"agree": 2, "disagree": 0}, "on_each_pair's_order": {"agree": 1, "disagree": 0}}, "RPBE against r²SCAN": {"on_each_member's_sign": {"agree": 2, "disagree": 0}, "on_each_pair's_order": {"agree": 1, "disagree": 0}, "mean_difference": 0.005, "mean_absolute_difference_as_percent_of_the_mean_size": 6.7, "mean_absolute_difference_in_changes_between_members_as_percent_of_their_mean_size": 14.3}, "PBEsol against r²SCAN": {"on_each_member's_sign": {"agree": 2, "disagree": 0}, "on_each_pair's_order": {"agree": 1, "disagree": 0}, "mean_difference": 0.01, "mean_absolute_difference_as_percent_of_the_mean_size": 13.3, "mean_absolute_difference_in_changes_between_members_as_percent_of_their_mean_size": 28.6}}}]}